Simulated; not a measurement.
{"formula": "U2Co2Sn", "space_group": "P4/mbm", "property": "relaxed structure and formation energy", "method": {"name": "r²SCAN", "program": "dft", "known_error": "On compounds of Pa to Cm in our tests, with or without rVV10, it missed over 50 measured formation enthalpies by 0.07 to 0.08 eV per atom and 147 volumes by 2.2% on average."}, "notes": ["A learned potential took the relaxation's first steps, and DFT finished it. No distortion of lower symmetry was looked for, except any that an order of spins or orbitals brings, so the crystal may be unstable against one.", "The values with spin–orbit coupling rest on a further run, with no atom moved and the spins started along c. All the others leave it out. With Pa to Cm we haven't tested the coupling's effect on the formation energy, which can differ much between functionals.", "The hull is built from a list of measured and predicted phases of these elements, in the same method. Most of those were relaxed by a learned potential and then loosely by DFT, which in a few left the potential's cell as it was.", "In our tests the cohesive energies of 22 transition metals missed by 0.4 eV per atom on average, and a compound carries its elements' errors in proportion.", "In our tests the cohesive energies of Th to Cm missed by up to 1 eV per atom.", "The states at the Fermi level are averaged over about 0.1 eV.", "Our list of phases has no other structure of this formula, so none was compared.", "r²SCAN puts the magnetic metals Cr, Fe and Co too low in energy beside many of their compounds, so one that has been made can seem unstable, most of all where that element is among its competing phases. In our tests, the formation energies of CoSb, Co₂P, Zr₂Co, HfCo₂, FeGe, FeSi and Cr₃Si lay about 0.1 to 0.2 eV per atom above measured ones, but those of Pt's alloys with Cr or Fe (CrPt₃, FePt, FePt₃ and Fe₃Pt) lay about as far below. r²SCAN puts grey tin, the reference for Sn, about 0.1 eV per atom too far below white tin, the metal (against the real difference in Mehl et al., arXiv:2010.07168). So a metal's formation energy can be about 0.1 eV too high for each Sn atom, as our fit to measured intermetallics also finds, with a wide scatter. That changes its energy above the hull only where elemental Sn is a competing phase.", "A partly filled 5f shell has several states in r²SCAN, and a calculation can end in one that is up to 0.1 eV per atom above the lowest, with another gap and another ranking of the magnetic orders. In our tests, r²SCAN's volumes for metals with moments on uranium ran from 4% too small to 7% too large.", "The moments on uranium are the spins alone, without the orbital moment, which opposes the spin and is usually as large or larger. The real moments on uranium, and their order, may be quite different, and in many such metals they vanish.", "Uranium has no stable isotope, so this crystal is radioactive.", "DFT can miss strong correlation in the 5f bands of uranium, so the real states at the Fermi level may be quite different.", "r²SCAN can give a metal moments that are too large, or that the real one lacks, and can choose the wrong order."], "structure": {"cell": {"a": 7.268, "c": 3.54}, "sites": [["U", "4g", 0.1642, 0.6642, 0], ["Co", "4h", 0.3625, 0.8625, 0.5], ["Sn", "2b", 0, 0, 0.5]], "relaxed_in": "r²SCAN", "before_relaxation": {"source": "a calculated one from the Materials Project", "space_group": "P4/mbm", "cell": {"a": 7.355, "c": 3.387}, "sites": [["U", "4g", 0.1653, 0.6653, 0], ["Co", "4h", 0.3653, 0.8653, 0.5], ["Sn", "2b", 0, 0, 0.5]]}}, "values": {"formation_energy_eV_per_atom": -0.143, "energy_above_hull_meV_per_atom": 32, "cohesive_energy_eV_per_atom": 4.87, "band_gap_eV": 0.0, "states_at_fermi_level_per_eV_per_atom": 1.01, "unenhanced_sommerfeld_coefficient_mJ_per_K2_per_mol_of_atoms": 2.37, "density_g_per_cm3": 12.66, "volume_Å3_per_atom": 18.7, "magnetic_order": "ferrimagnetic", "kind_of_order_is_decided_in_this_method": true, "net_moment_μB_per_formula_unit": 2.98, "formation_energy_with_spin_orbit_eV_per_atom": -0.197, "band_gap_with_spin_orbit_eV": 0.0, "states_at_fermi_level_with_spin_orbit_per_eV_per_atom": 1.14, "dimensions_of_bonding": 3, "is_polar": false, "nearest_neighbours_Å": {"U–Co": 2.7, "Co–Sn": 2.82}, "neighbours": {"U": "6 Co (2 at 2.70 and 4 at 2.82 Å), 4 Sn at 3.24 Å and 3 U (1 at 3.38 and 2 at 3.54 Å)", "Co": "6 U (2 at 2.70 and 4 at 2.82 Å), 2 Sn at 2.82 Å and 1 Co at 2.83 Å", "Sn": "4 Co at 2.82 Å, 8 U at 3.24 Å and 2 Sn at 3.54 Å"}, "lowest_mixture_of_other_formulas": [{"formula": "UCoSn", "space_group": "P-62m", "share_of_atoms": 0.6, "formation_energy_eV_per_atom": -0.207, "structure_is_from": "the Materials Project"}, {"formula": "UCo", "space_group": "I2_13", "share_of_atoms": 0.4, "formation_energy_eV_per_atom": -0.128, "structure_is_from": "the Materials Project"}], "energy_above_that_mixture_meV_per_atom": 32}, "notes_on_the_results": {"notes": ["The formation energy is relative to α-U, ferromagnetic fcc Co (lower in r²SCAN than its usual form) and grey Sn.", "The relaxed crystal is itself among the listed phases, one from the Materials Project, and the Materials Project or the COD lists a sample in its space group."]}, "run_times": {"relaxation_and_ground_state": ["r²SCAN single point, 26 runs (10 atoms): from 29 s (224 k-points, light settings) to 6.7 min (224 k-points, spin-polarised, light settings) on 4 vCPUs (AMD EPYC), summing to 93 min.", "r²SCAN single point, 24 runs (spin-polarised): from 75 s (20 atoms, 128 k-points, light settings) to 11 min (10 atoms, 500 k-points) on 16 vCPUs (AMD EPYC), summing to 85 min.", "r²SCAN single point (20 atoms, 160 k-points, spin-polarised, light settings): 2.6 min on 32 vCPUs (AMD EPYC).", "r²SCAN relaxation, 2 runs (10 atoms, spin-polarised): 2.2 min (275 k-points, 8 steps) and 15 min (192 k-points, 16 steps) on 16 vCPUs (AMD EPYC).", "r²SCAN single point, with its SCF unconverged (20 atoms, 128 k-points, spin-polarised, light settings): 4.3 min on 16 vCPUs (AMD EPYC).", "r²SCAN single point with band energies (10 atoms, 448 k-points, bands at 138 k-points, spin-polarised): 66 s on 16 vCPUs (AMD EPYC).", "r²SCAN single point with density of states (10 atoms, 108 k-points, 864-point k-mesh for the density of states, spin-polarised): 31 s on 16 vCPUs (AMD EPYC).", "r²SCAN+SOC single point with density of states (10 atoms, 108 k-points, 864-point k-mesh for the density of states): 4.7 min on 16 vCPUs (AMD EPYC).", "Together these used 38 vCPU-hours."]}}